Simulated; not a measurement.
{"property": "segregation of a dopant, solute or vacancy to a planar fault", "host": "Cu", "host_structure": "fcc", "fault": "coherent twin boundary on (1 1 1)", "guest": "Rh on a site of Cu", "series": ["Guests on sites of Cu at the coherent twin boundary on (1 1 1) in fcc Cu"], "definition": "A segregation energy is that of the cell with the guest at a site, less that with it at the reference, 8.3 Å from the fault's middle. A negative one means that the fault binds the guest.", "method": "r²SCAN, with plane waves and PAW, in a fixed periodic cell of 192 sites, in which the faults lie 17 Å apart and the guest 8.8 Å from its images. The learned potential PET-MAD, which knows no charge, relaxed 15 starts, with the guest or its neighbours pushed off each site. r²SCAN relaxed every atom, from each ideal site, keeping each start's symmetry. The plane waves faded out smoothly about a cutoff of 450 eV, with Gaussian smearing of 0.2 eV, and energies are taken to zero width. It was relaxed on 4×4×1 k-points, and its energy is on 7×7×2. The DFT code's search for lower electronic states ran on each final structure, on the coarser mesh, and included magnetic ones. PBEsol and RPBE repeated the main sites as single points on r²SCAN's structures, at 360 and 360 eV. The structures were scaled by 0.997 for PBEsol and 1.027 for RPBE, which brings the pure host to that functional's own volume. There is no spin–orbit coupling, and no vibration or temperature. Neighbours are listed out to 3.08 Å, or to 1.22 times the nearest one's distance if that is more.", "known_errors": "No segregation energy has been checked directly. The changes that they imply in an intrinsic fault's energy missed their check against four measured alloys of Cu and Ag, with 5 to 10% of solute: all fell, as measured, but the median error was 75% (8 mJ/m²), and the three of Cu fell too far. Wider or longer cells, or denser k-meshes, moved the energies of ten substitutional solutes in nonmagnetic elemental metals by 0.005 eV (5%) on average, and at most by 0.02. Larger cells weren't tried in compounds. A search with three times the starts and no symmetry changed one of 13 cases drawn at random, none of them an interstitial, by over 0.01 eV. That was Ni in TiN, by 0.06, which can leave its site in several directions. A metal's expansion is an estimate, corrected by the finer mesh's stress and a guessed stiffness, and can differ by 0.05 Å from its relaxed structure's.", "segregation_energy_on_the_site_nearest_the_fault's_middle_eV": {"r2SCAN": 0.012, "PBEsol": 0.013, "RPBE": 0.016}, "agreement": "The methods agree on the sign. They span 0.004, or 29% of their mean size.", "lowest_site_near_the_fault": {"height_ang": -4.13, "segregation_energy_eV": {"r2SCAN": -0.007, "PBEsol": -0.008, "RPBE": -0.004}}, "sites": [{"height_ang": 0.0, "segregation_energy_eV": {"r2SCAN": 0.012, "PBEsol": 0.013, "RPBE": 0.016}, "r2SCAN": {"without_the_guest": {"stacking": "hexagonal", "neighbours_ang": "12 Cu at 2.530", "bader_charge_e": 0.0}, "neighbours_ang": "6 Cu at 2.557, 6 Cu at 2.568", "move_off_the_site_ang": 0.0, "bader_charge_e": -0.42, "segregation_on_the_coarser_mesh_eV": 0.0}}, {"height_ang": -2.07, "segregation_energy_eV": {"r2SCAN": 0.01, "PBEsol": 0.011, "RPBE": 0.011}, "r2SCAN": {"without_the_guest": {"stacking": "cubic", "neighbours_ang": "9 Cu at 2.528, 3 Cu at 2.532", "bader_charge_e": 0.0}, "neighbours_ang": "9 Cu at 2.556, 3 Cu at 2.568", "move_off_the_site_ang": 0.01, "bader_charge_e": -0.42, "segregation_on_the_coarser_mesh_eV": 0.004}}, {"height_ang": -4.13, "segregation_energy_eV": {"r2SCAN": -0.007, "PBEsol": -0.008, "RPBE": -0.004}, "r2SCAN": {"without_the_guest": {"stacking": "cubic", "neighbours_ang": "12 Cu at 2.528", "bader_charge_e": 0.0}, "neighbours_ang": "6 Cu at 2.556, 6 Cu at 2.562", "move_off_the_site_ang": 0.0, "bader_charge_e": -0.42, "segregation_on_the_coarser_mesh_eV": -0.003}}, {"height_ang": -6.2, "segregation_energy_eV": {"r2SCAN": -0.002}, "r2SCAN": {"without_the_guest": {"stacking": "cubic", "neighbours_ang": "12 Cu at 2.528", "bader_charge_e": 0.0}, "neighbours_ang": "6 Cu at 2.556, 6 Cu at 2.562", "move_off_the_site_ang": 0.0, "bader_charge_e": -0.42, "segregation_on_the_coarser_mesh_eV": 0.002}}, {"height_ang": -8.26, "role": "the reference", "stands_at_eV": 0.0, "r2SCAN": {"without_the_guest": {"stacking": "cubic", "neighbours_ang": "12 Cu at 2.528", "bader_charge_e": 0.0}, "neighbours_ang": "6 Cu at 2.556, 6 Cu at 2.562", "move_off_the_site_ang": 0.0, "bader_charge_e": -0.42}}], "change_in_the_fault's_energy_for_each_percent_of_those_sites_mJ_per_m2": {"about": "It's an estimate for dilute guests spread at random, with no segregation. One part sums the energies on the 5 atomic planes of Cu nearest the fault, and is uncertain by about 0.7, from the reference alone. The other is from the fault's own stress, as each per cent changes the lattice by +0.087%, taken as alike along all axes.", "r2SCAN": 0.7, "its_parts": {"from_the_sites": 0.5, "from_the_lattice": 0.1}}, "relaxation_volume_at_the_reference_from_the_cell's_pressure_r2SCAN_ang3": 3.0, "clean_fault_r2SCAN": {"energy_mJ_per_m2": 24.3, "expansion_along_the_normal_ang": 0.01, "volume_for_each_site_ang3": 11.43}, "perfect_crystal_r2SCAN": {"space_group": "Fm-3m (225)", "unstrained_cell_to_which_the_indices_refer": {"a_ang": 3.576, "b_ang": 3.576, "c_ang": 3.576, "alpha": 90.0, "beta": 90.0, "gamma": 90.0}, "bulk_modulus_at_fixed_shape_and_sites_GPa": 162}, "structures_r2SCAN": {"about": "The atoms are those nearest the guest, in Å from it, with z along the fault's normal.", "cell_ang": [[7.585, -4.379, 0.0], [0.0, 8.759, 0.0], [0.0, 0.0, 33.043]], "at_a_height_of_0.0_ang": ["Rh 0.000 0.000 0.000", "Cu 1.288 2.209 0.000", "Cu 2.557 0.011 0.000", "Cu -1.269 -2.220 0.000", "Cu 1.269 -2.220 0.000", "Cu -2.557 0.011 0.000", "Cu -1.288 2.209 0.000", "Cu -1.278 0.738 -2.102", "Cu -1.278 0.738 2.102", "Cu 0.000 -1.476 -2.102", "Cu 0.000 -1.476 2.102", "Cu 1.278 0.738 -2.102", "Cu 1.278 0.738 2.102", "Cu -2.521 -1.456 -2.070", "Cu -2.521 -1.456 2.070", "Cu 2.521 -1.456 -2.070", "Cu 2.521 -1.456 2.070", "Cu 0.000 2.911 -2.070", "Cu 0.000 2.911 2.070", "Cu -3.779 -2.182 0.000", "Cu 0.000 4.364 0.000", "Cu 3.779 -2.182 0.000", "Cu -2.537 2.922 -2.076", "Cu -2.537 2.922 2.076", "Cu 1.263 -3.658 -2.076", "Cu 1.263 -3.658 2.076", "Cu -1.265 -0.730 -4.150", "Cu -1.265 -0.730 4.150", "Cu 0.000 1.461 -4.150", "Cu 0.000 1.461 4.150"], "at_the_reference": ["Rh 0.000 0.000 0.000", "Cu 1.278 2.214 0.000", "Cu 2.556 0.000 0.000", "Cu -1.278 -2.214 0.000", "Cu 1.278 -2.214 0.000", "Cu -2.556 0.000 0.000", "Cu -1.278 2.214 0.000", "Cu 1.279 0.738 -2.094", "Cu -1.279 -0.738 2.094", "Cu 1.279 -0.738 2.094", "Cu 0.000 -1.477 -2.094", "Cu 0.000 1.477 2.094", "Cu -1.279 0.738 -2.094", "Cu 2.526 1.458 2.068", "Cu -2.526 -1.458 -2.068", "Cu 0.000 -2.917 2.068", "Cu 2.526 -1.458 -2.068", "Cu -2.526 1.458 2.068", "Cu 0.000 2.917 -2.068", "Cu 3.793 2.190 0.000", "Cu 0.000 4.379 0.000", "Cu 3.793 -2.190 0.000", "Cu 2.534 -2.923 2.071", "Cu 1.264 -3.656 -2.071", "Cu -1.264 3.656 2.071", "Cu -2.534 2.923 -2.071", "Cu 1.265 0.730 4.143", "Cu -1.265 -0.730 -4.143", "Cu 0.000 -1.460 4.143", "Cu 1.265 -0.730 -4.143"]}, "run_times": ["r²SCAN relaxation of the perfect crystal, in the DFT code (1 atoms): 12 s on 8 vCPUs (AMD EPYC).", "r²SCAN relaxation of a fault, with single points of it and of the perfect crystal, in the DFT code, in which at least one calculation stopped for want of memory (16 atoms): 551 s on 16 vCPUs (AMD EPYC).", "a search of a guest's sites and forms on the learned potential PET-MAD (192 atoms): 58 s on 16 vCPUs (Intel Xeon).", "r²SCAN runs of the wide cell without a guest, in the DFT code, 2 runs (192 atoms): 60 to 359 s each on 16 vCPUs (AMD EPYC).", "r²SCAN relaxation and single point of a guest at one site, in the DFT code, 5 runs (192 atoms): 1,614 to 2,540 s each on 16 vCPUs (AMD EPYC).", "PBEsol search for the perfect crystal's volume, in the DFT code (1 atoms): 4 s on 8 vCPUs (AMD EPYC).", "PBEsol single points on r²SCAN's structures, in the DFT code, 4 runs (192 atoms): 487 to 1,761 s each on 16 vCPUs (AMD EPYC).", "RPBE search for the perfect crystal's volume, in the DFT code (1 atoms): 6 s on 8 vCPUs (AMD EPYC).", "RPBE single points on r²SCAN's structures, in the DFT code, 4 runs (192 atoms): 414 to 651 s each on 16 vCPUs (AMD EPYC)."]}